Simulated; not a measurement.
{"series": "2 Al in place of 2 Hf beside it at the O vacancy of amorphous HfO₂ in a stack of amorphous HfO₂ on amorphous In₂O₃, by its depth at interface 1, amorphous In₂O₃ under amorphous HfO₂", "what_changes": "its depth, and with it the local bonds and strain, which differ from site to site", "about": "These values are gathered from the members' own records, and the series may have further members that aren't given here. A pair of members is compared in the methods that have both. The methods disagree on it if two put it in opposite orders, each by more than any stated margin, and it's otherwise too close to tell if one is within that margin. Signs are counted likewise. A percentage is null where the mean size is within the margin. Agreement between methods doesn't show that they're right.", "quantities": [{"quantity": "the energy that passivation takes up, in eV, with atoms exchanged with their elements and the Fermi level at mid-gap in amorphous In₂O₃", "methods_and_checks": ["Plane-wave PAW DFT, with waves that fade out about a cutoff of 510 eV and end at 561, the one k-point (¼, ¼, ¼) and 0.01 eV of Gaussian smearing. The meta-GGA r²SCAN and the screened hybrid HSE06 each relaxed all the atoms, at a fixed lattice. The learned potential PET-MAD proposed the forms. Each defect is in its lowest held charge, and a group such as OH is whole unless a note says otherwise. A layer's band edges are calculated apart, in the same functional on a k-mesh, and lined up by the potential at its inner atoms. They are the bulk material's, and lack a thin layer's confinement, though a monolayer's are those of the lone sheet. A crystal's have r²SCAN's shift from spin–orbit coupling, which nothing else has, and a glass's lie in the tails of its bands. Against 10 measured activation energies of H₂'s reaction with dangling bonds and of the H's loss, with zero-point terms, HSE06 was 0.35 eV off on average (16% of their size). That missed our marks, but beat predicting no change between like cases. The others' mean misses were: HISS 0.36 eV (17%), r²SCAN 0.39 eV (18%). At the Si and Ge of a channel, its barriers counted from H₂ in the gas were on average 0.33 eV too low (21%), and its energies to free an H atom 0.48 eV too high (18%). Some of the measured barriers count from H₂ dissolved in the oxide, which could move that first error by 0.1 eV (6%) either way. Those are all in Si, SiGe, SiC or SiO₂, and no other material's, passivant's or step's energy was checked. r²SCAN's anharmonic X–H stretches were on average 2.6% from 12 measured ones, some of them on free surfaces. That failed our check, as it did no better between like cases than predicting no change. Against 10 measured levels of dangling bonds at Si and SiC under SiO₂, HSE06 was 0.58 eV off on average (28% of the gap). That failed our check, as it did no better between like cases than predicting no change. On Si its +1/0 levels were on average 0.31 eV too low (28%), and its 0/−1 levels 0.13 eV too high (12%). On SiC those of a C adatom over a second-layer C, which may not be the measured centre, were 2.01 eV too high (62%). Against 46 measured levels of main-group defects in bulk crystals, placed in the middle of such stacks' channels, HSE06 gave a value for 43, and was 0.13 eV off on average (7% of the gap). That missed our marks, but beat predicting no change between like cases. Against 24 measured levels of transition metals placed likewise, HSE06 was 0.18 eV off on average (13% of the gap). That passed our check. Against 9 measured levels in insulators, which are less surely assigned, HSE06 gave a value for 7, and was 0.54 eV off on average (8% of the insulator's calculated gap), mostly too low. That missed our marks, but beat predicting no change between like cases. Against 36 measured valence offsets at insulators, HSE06 was 0.73 eV off on average (36% of their size), mostly too low. That missed our marks, but beat predicting no change between like cases. HSE06's isotropic hyperfine couplings were a median of 22% from 9 measured ones. That missed our marks, but beat predicting no change between like cases."], "members": [{"member": "at a depth of 0.0 Å (O113, which was bonded to three Hf and one In)", "note": "At mid-gap HSE06 has the charge +2 when bare, and +2 with the passivant. With the passivant: In HSE06's charge 0 every held start rebonded, so that the defect left the site at which it was made, or spread into the glass. A level to a charge that stayed includes that rearrangement, which needn't be undone when the carrier returns. With the passivant: In r²SCAN charge 0 lies 0.80 eV lower, by its relaxation alone, once the defect has moved to a site nearby, which isn't counted here. With the passivant: In HSE06's charge +2 the stack's own anions have bonded to each other (O107–O197), which takes two holes. A level that makes such a bond may be the stack's own, and the search reaches it beside only some defects."}, {"member": "at a depth of 1.0 Å (O68, which was bonded to three Hf and one In)", "note": "At mid-gap HSE06 has the charge +2 when bare, and +2 with the passivant. With the passivant: In charge +2 and 0 the atoms ended in different forms in HSE06 and r²SCAN, so part of their difference is one of structure. With the passivant: In HSE06's charge +2 the stack's own anions have bonded to each other (O116–O250), which takes two holes. A level that makes such a bond may be the stack's own, and the search reaches it beside only some defects.", "HSE06": 6.6, "HISS": 6.83}, {"member": "at a depth of 2.0 Å (O224, which was bonded to three Hf and one In)", "note": "At mid-gap HSE06 has the charge +2 when bare, and +2 with the passivant. Bare: In HSE06's charge +2 the atoms that have moved or rebonded reach nearly or right across the cell, so that form may need its own periodic images. With the passivant: In HSE06's charge +2 every held start rebonded, so that the defect left the site at which it was made, or spread into the glass. A level to a charge that stayed includes that rearrangement, which needn't be undone when the carrier returns. With the passivant: In r²SCAN charge 0 lies 0.98 eV lower, by its relaxation alone, once the defect has moved to a site nearby, which isn't counted here. With the passivant: In HSE06 these atoms have left their sites in the clean stack, by up to 1.8 Å: in charge +1, Al252 and In31; in charge 0, Al252. The energies and levels of such a charge include that rearrangement. With the passivant: In HSE06's charge +2 the stack's own anions have bonded to each other (O190–O243), which takes two holes. A level that makes such a bond may be the stack's own, and the search reaches it beside only some defects."}, {"member": "at a depth of 5.4 Å (O219, which was bonded to two Hf)", "note": "At mid-gap HSE06 has the charge +2 when bare, and 0 with the passivant. Bare: In HSE06's charge +2 the atoms that have moved or rebonded reach nearly or right across the cell, so that form may need its own periodic images. Bare: In r²SCAN charge +2 lies 0.83 eV lower, by its relaxation alone, once the defect has moved to a site nearby, which isn't counted here. With the passivant: In HSE06 these atoms have left their sites in the clean stack, by up to 1.7 Å: in charge 0, Al251. The energies and levels of such a charge include that rearrangement. With the passivant: In HSE06's charge 0 the stack has rebonded well beyond the defect, and an atom over 5 Å away has moved by over 1 Å. Its energy and levels include that rearrangement.", "HSE06": 5.82, "HISS": 5.82, "r²SCAN": 5.48}]}, {"quantity": "the level +2/+1 with the passivant, in eV over the valence edge of amorphous In₂O₃", "methods_and_checks": ["Plane-wave PAW DFT, with waves that fade out about a cutoff of 510 eV and end at 561, the one k-point (¼, ¼, ¼) and 0.01 eV of Gaussian smearing. The meta-GGA r²SCAN and the screened hybrid HSE06 each relaxed all the atoms, at a fixed lattice. The learned potential PET-MAD proposed the forms. Each defect is in its lowest held charge, and a group such as OH is whole unless a note says otherwise. A layer's band edges are calculated apart, in the same functional on a k-mesh, and lined up by the potential at its inner atoms. They are the bulk material's, and lack a thin layer's confinement, though a monolayer's are those of the lone sheet. A crystal's have r²SCAN's shift from spin–orbit coupling, which nothing else has, and a glass's lie in the tails of its bands. Against 10 measured activation energies of H₂'s reaction with dangling bonds and of the H's loss, with zero-point terms, HSE06 was 0.35 eV off on average (16% of their size). That missed our marks, but beat predicting no change between like cases. The others' mean misses were: HISS 0.36 eV (17%), r²SCAN 0.39 eV (18%). At the Si and Ge of a channel, its barriers counted from H₂ in the gas were on average 0.33 eV too low (21%), and its energies to free an H atom 0.48 eV too high (18%). Some of the measured barriers count from H₂ dissolved in the oxide, which could move that first error by 0.1 eV (6%) either way. Those are all in Si, SiGe, SiC or SiO₂, and no other material's, passivant's or step's energy was checked. r²SCAN's anharmonic X–H stretches were on average 2.6% from 12 measured ones, some of them on free surfaces. That failed our check, as it did no better between like cases than predicting no change. Against 10 measured levels of dangling bonds at Si and SiC under SiO₂, HSE06 was 0.58 eV off on average (28% of the gap). That failed our check, as it did no better between like cases than predicting no change. On Si its +1/0 levels were on average 0.31 eV too low (28%), and its 0/−1 levels 0.13 eV too high (12%). On SiC those of a C adatom over a second-layer C, which may not be the measured centre, were 2.01 eV too high (62%). Against 46 measured levels of main-group defects in bulk crystals, placed in the middle of such stacks' channels, HSE06 gave a value for 43, and was 0.13 eV off on average (7% of the gap). That missed our marks, but beat predicting no change between like cases. Against 24 measured levels of transition metals placed likewise, HSE06 was 0.18 eV off on average (13% of the gap). That passed our check. Against 9 measured levels in insulators, which are less surely assigned, HSE06 gave a value for 7, and was 0.54 eV off on average (8% of the insulator's calculated gap), mostly too low. That missed our marks, but beat predicting no change between like cases. Against 36 measured valence offsets at insulators, HSE06 was 0.73 eV off on average (36% of their size), mostly too low. That missed our marks, but beat predicting no change between like cases. HSE06's isotropic hyperfine couplings were a median of 22% from 9 measured ones. That missed our marks, but beat predicting no change between like cases."], "members": [{"member": "at a depth of 0.0 Å (O113, which was bonded to three Hf and one In)", "note": "In HSE06 these two charges are never the lowest together. With the passivant: In HSE06's charge 0 every held start rebonded, so that the defect left the site at which it was made, or spread into the glass. A level to a charge that stayed includes that rearrangement, which needn't be undone when the carrier returns. With the passivant: In r²SCAN charge 0 lies 0.80 eV lower, by its relaxation alone, once the defect has moved to a site nearby, which isn't counted here. With the passivant: In HSE06's charge +2 the stack's own anions have bonded to each other (O107–O197), which takes two holes. A level that makes such a bond may be the stack's own, and the search reaches it beside only some defects.", "HSE06": 2.15, "HISS": 2.86, "TASK": 0.83, "r²SCAN": 1.01}, {"member": "at a depth of 1.0 Å (O68, which was bonded to three Hf and one In)", "note": "In HSE06 these two charges are never the lowest together. With the passivant: In charge +2 and 0 the atoms ended in different forms in HSE06 and r²SCAN, so part of their difference is one of structure. With the passivant: In HSE06's charge +2 the stack's own anions have bonded to each other (O116–O250), which takes two holes. A level that makes such a bond may be the stack's own, and the search reaches it beside only some defects.", "HSE06": 1.49, "HISS": 2.01, "TASK": 0.49, "r²SCAN": 0.43}, {"member": "at a depth of 2.0 Å (O224, which was bonded to three Hf and one In)", "note": "In HSE06 these two charges are never the lowest together. With the passivant: In HSE06's charge +2 every held start rebonded, so that the defect left the site at which it was made, or spread into the glass. A level to a charge that stayed includes that rearrangement, which needn't be undone when the carrier returns. With the passivant: In r²SCAN charge 0 lies 0.98 eV lower, by its relaxation alone, once the defect has moved to a site nearby, which isn't counted here. With the passivant: In HSE06 these atoms have left their sites in the clean stack, by up to 1.8 Å: in charge +1, Al252 and In31; in charge 0, Al252. The energies and levels of such a charge include that rearrangement. With the passivant: In HSE06's charge +2 the stack's own anions have bonded to each other (O190–O243), which takes two holes. A level that makes such a bond may be the stack's own, and the search reaches it beside only some defects.", "HSE06": 1.79, "HISS": 2.26, "TASK": 0.93, "r²SCAN": 0.84}], "agreement": {"margin": 0.05, "HISS against HSE06": {"on_each_member's_sign": {"agree": 3, "disagree": 0}, "on_each_pair's_order": {"agree": 3, "disagree": 0}, "mean_difference": 0.567, "mean_absolute_difference_as_percent_of_the_mean_size": 31.3, "mean_absolute_difference_in_changes_between_members_as_percent_of_their_mean_size": 36.4}, "TASK against HSE06": {"on_each_member's_sign": {"agree": 3, "disagree": 0}, "on_each_pair's_order": {"agree": 2, "disagree": 1}, "mean_difference": -1.06, "mean_absolute_difference_as_percent_of_the_mean_size": 58.6, "mean_absolute_difference_in_changes_between_members_as_percent_of_their_mean_size": 69.7}, "r²SCAN against HSE06": {"on_each_member's_sign": {"agree": 3, "disagree": 0}, "on_each_pair's_order": {"agree": 3, "disagree": 0}, "mean_difference": -1.05, "mean_absolute_difference_as_percent_of_the_mean_size": 58.0, "mean_absolute_difference_in_changes_between_members_as_percent_of_their_mean_size": 28.8}}}, {"quantity": "the level +2/0 with the passivant, in eV over the valence edge of amorphous In₂O₃", "methods_and_checks": ["Plane-wave PAW DFT, with waves that fade out about a cutoff of 510 eV and end at 561, the one k-point (¼, ¼, ¼) and 0.01 eV of Gaussian smearing. The meta-GGA r²SCAN and the screened hybrid HSE06 each relaxed all the atoms, at a fixed lattice. The learned potential PET-MAD proposed the forms. Each defect is in its lowest held charge, and a group such as OH is whole unless a note says otherwise. A layer's band edges are calculated apart, in the same functional on a k-mesh, and lined up by the potential at its inner atoms. They are the bulk material's, and lack a thin layer's confinement, though a monolayer's are those of the lone sheet. A crystal's have r²SCAN's shift from spin–orbit coupling, which nothing else has, and a glass's lie in the tails of its bands. Against 10 measured activation energies of H₂'s reaction with dangling bonds and of the H's loss, with zero-point terms, HSE06 was 0.35 eV off on average (16% of their size). That missed our marks, but beat predicting no change between like cases. The others' mean misses were: HISS 0.36 eV (17%), r²SCAN 0.39 eV (18%). At the Si and Ge of a channel, its barriers counted from H₂ in the gas were on average 0.33 eV too low (21%), and its energies to free an H atom 0.48 eV too high (18%). Some of the measured barriers count from H₂ dissolved in the oxide, which could move that first error by 0.1 eV (6%) either way. Those are all in Si, SiGe, SiC or SiO₂, and no other material's, passivant's or step's energy was checked. r²SCAN's anharmonic X–H stretches were on average 2.6% from 12 measured ones, some of them on free surfaces. That failed our check, as it did no better between like cases than predicting no change. Against 10 measured levels of dangling bonds at Si and SiC under SiO₂, HSE06 was 0.58 eV off on average (28% of the gap). That failed our check, as it did no better between like cases than predicting no change. On Si its +1/0 levels were on average 0.31 eV too low (28%), and its 0/−1 levels 0.13 eV too high (12%). On SiC those of a C adatom over a second-layer C, which may not be the measured centre, were 2.01 eV too high (62%). Against 46 measured levels of main-group defects in bulk crystals, placed in the middle of such stacks' channels, HSE06 gave a value for 43, and was 0.13 eV off on average (7% of the gap). That missed our marks, but beat predicting no change between like cases. Against 24 measured levels of transition metals placed likewise, HSE06 was 0.18 eV off on average (13% of the gap). That passed our check. Against 9 measured levels in insulators, which are less surely assigned, HSE06 gave a value for 7, and was 0.54 eV off on average (8% of the insulator's calculated gap), mostly too low. That missed our marks, but beat predicting no change between like cases. Against 36 measured valence offsets at insulators, HSE06 was 0.73 eV off on average (36% of their size), mostly too low. That missed our marks, but beat predicting no change between like cases. HSE06's isotropic hyperfine couplings were a median of 22% from 9 measured ones. That missed our marks, but beat predicting no change between like cases."], "members": [{"member": "at a depth of 0.0 Å (O113, which was bonded to three Hf and one In)", "note": "With the passivant: In HSE06's charge 0 every held start rebonded, so that the defect left the site at which it was made, or spread into the glass. A level to a charge that stayed includes that rearrangement, which needn't be undone when the carrier returns. With the passivant: In r²SCAN charge 0 lies 0.80 eV lower, by its relaxation alone, once the defect has moved to a site nearby, which isn't counted here. With the passivant: In HSE06's charge +2 the stack's own anions have bonded to each other (O107–O197), which takes two holes. A level that makes such a bond may be the stack's own, and the search reaches it beside only some defects.", "HSE06": 1.73, "HISS": 2.28, "TASK": 0.69, "r²SCAN": 0.83}, {"member": "at a depth of 1.0 Å (O68, which was bonded to three Hf and one In)", "note": "With the passivant: In charge +2 and 0 the atoms ended in different forms in HSE06 and r²SCAN, so part of their difference is one of structure. With the passivant: In HSE06's charge +2 the stack's own anions have bonded to each other (O116–O250), which takes two holes. A level that makes such a bond may be the stack's own, and the search reaches it beside only some defects.", "HSE06": 1.27, "HISS": 1.77, "TASK": 0.37, "r²SCAN": 0.4}, {"member": "at a depth of 2.0 Å (O224, which was bonded to three Hf and one In)", "note": "With the passivant: In HSE06's charge +2 every held start rebonded, so that the defect left the site at which it was made, or spread into the glass. A level to a charge that stayed includes that rearrangement, which needn't be undone when the carrier returns. With the passivant: In r²SCAN charge 0 lies 0.98 eV lower, by its relaxation alone, once the defect has moved to a site nearby, which isn't counted here. With the passivant: In HSE06 these atoms have left their sites in the clean stack, by up to 1.8 Å: in charge +1, Al252 and In31; in charge 0, Al252. The energies and levels of such a charge include that rearrangement. With the passivant: In HSE06's charge +2 the stack's own anions have bonded to each other (O190–O243), which takes two holes. A level that makes such a bond may be the stack's own, and the search reaches it beside only some defects.", "HSE06": 1.61, "HISS": 2.07, "TASK": 0.66, "r²SCAN": 0.73}], "agreement": {"margin": 0.05, "HISS against HSE06": {"on_each_member's_sign": {"agree": 3, "disagree": 0}, "on_each_pair's_order": {"agree": 3, "disagree": 0}, "mean_difference": 0.503, "mean_absolute_difference_as_percent_of_the_mean_size": 32.8, "mean_absolute_difference_in_changes_between_members_as_percent_of_their_mean_size": 19.6}, "TASK against HSE06": {"on_each_member's_sign": {"agree": 3, "disagree": 0}, "on_each_pair's_order": {"agree": 2, "disagree": 0, "too_close_to_tell": 1}, "mean_difference": -0.963, "mean_absolute_difference_as_percent_of_the_mean_size": 62.7, "mean_absolute_difference_in_changes_between_members_as_percent_of_their_mean_size": 30.4}, "r²SCAN against HSE06": {"on_each_member's_sign": {"agree": 3, "disagree": 0}, "on_each_pair's_order": {"agree": 3, "disagree": 0}, "mean_difference": -0.883, "mean_absolute_difference_as_percent_of_the_mean_size": 57.5, "mean_absolute_difference_in_changes_between_members_as_percent_of_their_mean_size": 6.5}}}, {"quantity": "the level +1/0 with the passivant, in eV over the valence edge of amorphous In₂O₃", "methods_and_checks": ["Plane-wave PAW DFT, with waves that fade out about a cutoff of 510 eV and end at 561, the one k-point (¼, ¼, ¼) and 0.01 eV of Gaussian smearing. The meta-GGA r²SCAN and the screened hybrid HSE06 each relaxed all the atoms, at a fixed lattice. The learned potential PET-MAD proposed the forms. Each defect is in its lowest held charge, and a group such as OH is whole unless a note says otherwise. A layer's band edges are calculated apart, in the same functional on a k-mesh, and lined up by the potential at its inner atoms. They are the bulk material's, and lack a thin layer's confinement, though a monolayer's are those of the lone sheet. A crystal's have r²SCAN's shift from spin–orbit coupling, which nothing else has, and a glass's lie in the tails of its bands. Against 10 measured activation energies of H₂'s reaction with dangling bonds and of the H's loss, with zero-point terms, HSE06 was 0.35 eV off on average (16% of their size). That missed our marks, but beat predicting no change between like cases. The others' mean misses were: HISS 0.36 eV (17%), r²SCAN 0.39 eV (18%). At the Si and Ge of a channel, its barriers counted from H₂ in the gas were on average 0.33 eV too low (21%), and its energies to free an H atom 0.48 eV too high (18%). Some of the measured barriers count from H₂ dissolved in the oxide, which could move that first error by 0.1 eV (6%) either way. Those are all in Si, SiGe, SiC or SiO₂, and no other material's, passivant's or step's energy was checked. r²SCAN's anharmonic X–H stretches were on average 2.6% from 12 measured ones, some of them on free surfaces. That failed our check, as it did no better between like cases than predicting no change. Against 10 measured levels of dangling bonds at Si and SiC under SiO₂, HSE06 was 0.58 eV off on average (28% of the gap). That failed our check, as it did no better between like cases than predicting no change. On Si its +1/0 levels were on average 0.31 eV too low (28%), and its 0/−1 levels 0.13 eV too high (12%). On SiC those of a C adatom over a second-layer C, which may not be the measured centre, were 2.01 eV too high (62%). Against 46 measured levels of main-group defects in bulk crystals, placed in the middle of such stacks' channels, HSE06 gave a value for 43, and was 0.13 eV off on average (7% of the gap). That missed our marks, but beat predicting no change between like cases. Against 24 measured levels of transition metals placed likewise, HSE06 was 0.18 eV off on average (13% of the gap). That passed our check. Against 9 measured levels in insulators, which are less surely assigned, HSE06 gave a value for 7, and was 0.54 eV off on average (8% of the insulator's calculated gap), mostly too low. That missed our marks, but beat predicting no change between like cases. Against 36 measured valence offsets at insulators, HSE06 was 0.73 eV off on average (36% of their size), mostly too low. That missed our marks, but beat predicting no change between like cases. HSE06's isotropic hyperfine couplings were a median of 22% from 9 measured ones. That missed our marks, but beat predicting no change between like cases."], "members": [{"member": "at a depth of 0.0 Å (O113, which was bonded to three Hf and one In)", "note": "In HSE06 these two charges are never the lowest together. With the passivant: In HSE06's charge 0 every held start rebonded, so that the defect left the site at which it was made, or spread into the glass. A level to a charge that stayed includes that rearrangement, which needn't be undone when the carrier returns. With the passivant: In r²SCAN charge 0 lies 0.80 eV lower, by its relaxation alone, once the defect has moved to a site nearby, which isn't counted here. With the passivant: In HSE06's charge +2 the stack's own anions have bonded to each other (O107–O197), which takes two holes. A level that makes such a bond may be the stack's own, and the search reaches it beside only some defects.", "HSE06": 1.31, "HISS": 1.69, "TASK": 0.55, "r²SCAN": 0.66}, {"member": "at a depth of 1.0 Å (O68, which was bonded to three Hf and one In)", "note": "In HSE06 these two charges are never the lowest together. With the passivant: In charge +2 and 0 the atoms ended in different forms in HSE06 and r²SCAN, so part of their difference is one of structure. With the passivant: In HSE06's charge +2 the stack's own anions have bonded to each other (O116–O250), which takes two holes. A level that makes such a bond may be the stack's own, and the search reaches it beside only some defects.", "HSE06": 1.05, "HISS": 1.52, "TASK": 0.24, "r²SCAN": 0.36}, {"member": "at a depth of 2.0 Å (O224, which was bonded to three Hf and one In)", "note": "In HSE06 these two charges are never the lowest together. With the passivant: In HSE06's charge +2 every held start rebonded, so that the defect left the site at which it was made, or spread into the glass. A level to a charge that stayed includes that rearrangement, which needn't be undone when the carrier returns. With the passivant: In r²SCAN charge 0 lies 0.98 eV lower, by its relaxation alone, once the defect has moved to a site nearby, which isn't counted here. With the passivant: In HSE06 these atoms have left their sites in the clean stack, by up to 1.8 Å: in charge +1, Al252 and In31; in charge 0, Al252. The energies and levels of such a charge include that rearrangement. With the passivant: In HSE06's charge +2 the stack's own anions have bonded to each other (O190–O243), which takes two holes. A level that makes such a bond may be the stack's own, and the search reaches it beside only some defects.", "HSE06": 1.43, "HISS": 1.89, "TASK": 0.4, "r²SCAN": 0.63}], "agreement": {"margin": 0.05, "HISS against HSE06": {"on_each_member's_sign": {"agree": 3, "disagree": 0}, "on_each_pair's_order": {"agree": 3, "disagree": 0}, "mean_difference": 0.437, "mean_absolute_difference_as_percent_of_the_mean_size": 34.6, "mean_absolute_difference_in_changes_between_members_as_percent_of_their_mean_size": 23.7}, "TASK against HSE06": {"on_each_member's_sign": {"agree": 3, "disagree": 0}, "on_each_pair's_order": {"agree": 2, "disagree": 1}, "mean_difference": -0.867, "mean_absolute_difference_as_percent_of_the_mean_size": 68.6, "mean_absolute_difference_in_changes_between_members_as_percent_of_their_mean_size": 71.1}, "r²SCAN against HSE06": {"on_each_member's_sign": {"agree": 3, "disagree": 0}, "on_each_pair's_order": {"agree": 2, "disagree": 0, "too_close_to_tell": 1}, "mean_difference": -0.713, "mean_absolute_difference_as_percent_of_the_mean_size": 56.5, "mean_absolute_difference_in_changes_between_members_as_percent_of_their_mean_size": 39.5}}}]}